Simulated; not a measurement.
{"formula": "CdZn4Te4S", "space_group": "Imm2", "property": "point defect", "of": {"defect": "Li on Cd's site"}, "method": {"name": "r²SCAN+rVV10 supercell at one k-point, searched from several starting structures in PBEsol, corrected for its size, and set against HSE06's band edges", "program": "VASP 6.6.1, with our DFT code for the band edges and the permittivity, and pydefect 0.10.1 for the correction", "known_error": "Twenty-four acceptors' levels were 0.26 eV from measured ones on average, and mostly too deep; formation energies were 0.5 eV off for Schottky and Frenkel pairs, nearly all in halides, and a like calculation of neutral oxygen vacancies was 0.8 eV off."}, "notes": ["Charges from +1 to −1 were calculated, in a supercell of 50 atoms whose images lie 10.5 Å apart. There, at one mean-value k-point, away from Γ, VASP relaxed ten defect structures with PBEsol, and then, with r²SCAN+rVV10, the best at each charge that the defect held. A relaxation stops, often at its first step in the second functional, once it is predicted to gain under 4 meV more in the first or 8 meV in the second, and that gain is counted. One that runs out of steps may have up to 50 meV left. The size correction (after Kumagai and Oba) uses a static permittivity of 10.2 to 10.3 by axis.", "Only the nearest neighbours are listed, so longer bonds may be left out.", "The remaining notes are on the crystal's structure and ground state.", "The gap in r²SCAN+rVV10 is typically 20 to 30% too narrow, by our tests.", "With spin–orbit coupling a gap in r²SCAN+rVV10 is usually too narrow, so it needn't be nearer the real one than the gap without."], "caution": "Some of these results are doubtful; see the notes after them.", "values": {"host_band_gap_eV": 2.01, "stable_charges": [0, -1], "transition_levels": [{"charges": "0/-1", "above_valence_band_eV": 0.05, "below_conduction_band_eV": 1.97, "kind": "shallow acceptor"}], "formation_energy_with_fermi_level_at_valence_band_top_eV": {"0": 0.68, "-1": 0.73}, "formation_energy_with_fermi_level_in_mid_gap_eV": -0.28, "growth_for_these_energies": {"favours_the_defect": "most", "chemical_potentials_from_elements_at_0_K_eV": {"Li": -1.83, "Cd": -1.03}, "in_equilibrium_with": ["the phases into which the crystal would decompose, in its place", "elemental Te", "solid CdTe from the Materials Project", "solid ZnS from the Materials Project", "solid ZnTe from the Materials Project", "solid Li₂S from the Materials Project"]}}, "structure": {"cell": {"a": 4.276, "b": 21.19, "c": 6.039}, "sites": [["Cd", "2a", 0, 0, 0], ["Zn", "4d", 0, 0.2031, 0.0543], ["Zn", "4d", 0, 0.4078, 0.0528], ["Te", "4d", 0, 0.1009, 0.3018], ["Te", "4d", 0, 0.3045, 0.3023], ["S", "2b", 0, 0.5, 0.2638]], "relaxed_in": "r²SCAN+rVV10", "starting_structure": "a calculated one, made by putting other elements into a structure from the Materials Project or the Crystallography Open Database and relaxing it with the learned potential PET-OMat"}, "ground_state": {"method": "r²SCAN+rVV10", "program": "our DFT code", "energy_above_hull_meV_per_atom": 28, "magnetic_order": "none"}, "notes_on_the_results": {"notes": ["Aligned by the mean electrostatic potential, HSE06's valence-band top lies 0.26 eV below r²SCAN+rVV10's, and its conduction-band bottom 0.22 eV above r²SCAN+rVV10's, whose gap is 1.53 eV with the supercell's settings. These values leave out spin–orbit coupling, which narrows the ground state's gap by 0.20 eV. Unless it is said below, a deep level stays put while those edges move, so its depth changes by that edge's shift.", "The level (0/−1) is shallow: no deeper state of its hole was found by a search that began in PBEsol, and a hydrogen-like model with a calculated band mass of 0.37 free-electron masses binds it by roughly 0.047 eV.", "At a charge of −1, it has 2 S at 2.45 Å and 2 Te at 2.78 Å, where Cd had 2 S at 2.57 Å and 2 Te at 2.81 Å.", "These energies put the crystal 28 meV per atom above its competing phases of other formulas, which is within the functional's error, so it is taken as level with them, which narrows the chemical potentials' range or fixes them.", "With the Fermi level at the valence-band top, the formation energy is 2.63 eV at a charge of +1. By these runs that charge is never stable, and in a larger cell the defect may not keep it.", "With the Fermi level less than 1.28 eV below the conduction-band bottom its energy is below zero, so it would form until it had pushed the Fermi level back."]}, "run_times": {"this_property": ["Our DFT code, r²SCAN single point (10 atoms, 36 k-points): 5 s on 4 vCPUs (AMD EPYC 9R45).", "Our DFT code, r²SCAN single point (10 atoms, 200 k-points): 8 s on 16 vCPUs (Intel Xeon).", "Our DFT code, r²SCAN single point with band energies, 3 runs (10 atoms): from 15 s (36 k-points, bands at 4 k-points) to 32 s (36 k-points, bands at 60 k-points) on 4 vCPUs (Intel Xeon), summing to 68 s.", "Our DFT code, HSE06 single point with band energies (10 atoms, 48 k-points, bands at 1 k-point): 57 s on 16 vCPUs (AMD EPYC).", "Our DFT code, r²SCAN DFPT Γ-point phonons, permittivity and Born charges with their ground state (10 atoms, 64 k-points, 432-point k-mesh for the density and further k-points of its own for the field's response): 7 s on one H100 GPU.", "pydefect, finite-size charge corrections, 9 runs: 2 to 3 s each on 4 vCPUs (AMD EPYC), summing to 24 s.", "Its runs, timed or not, include those on the perfect crystal, and any on an element, but not those behind its hull of competing phases."]}}